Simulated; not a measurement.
{"material": "amorphous SiO₂/largely crystalline HfO₂ with an oxide layer of 75% Tb and 25% Y", "family": "dipole layers between amorphous silica and largely crystalline hafnia", "design": {"dopant": "Tb", "codopant": "Y", "share": 25}, "added_cations_1e14_per_cm2": {"Tb": 5.44, "Y": 1.81}, "method": "Learned potentials made this structure. NEP89 quenched the two films, and PET-MAD relaxed them, and then, with every mass set to 25 u, melted the middle of the stack at 5000 K, held it at 3200 K for 4.5 ps, cooled it to 1400 K in 9 ps and then to 100 K, and relaxed it. r²SCAN in our DFT code at 500 eV (PAW, Γ point, dipole correction) then relaxed it for up to 12 steps, towards 0.12 eV/Å. Atoms tagged 0 stayed where the potentials put them, and those tagged 2 moved as one body. The undoped stacks' and crystalline oxides' values were calculated beforehand in our DFT code, with the same PAW files. A threshold shift is the vacuum step of a blank, which is the same stack with a layer of HfO₂, less this stack's. The learned potential is poor for open 4f shells, so it melted Y in place of Tb, and only the DFT relaxation tells the two apart. There Tb is trivalent, with its 4f electrons held in the core, so their levels are left out of the gap.", "check_against_measurements": "This method missed its check: for six elements, differences between mean shifts were 0.32 V off, where 0.25 was allowed and predicting no change gives 0.44. That supports a large change's direction, and not its size. The other quantities are unchecked. No measured shift was compared for Tb. Measured with Y alone, in other stacks: −0.14 V for 0.1 nm of its oxide, and −0.22 V for 0.7 nm (Zheng et al., IEEE Transactions on Electron Devices, 2022).", "limits": "There is no silicon channel, gate metal or fixed charge, and the layer was put at the interface by hand. The potentials have no explicit long-range electrostatics. PET-MAD's energies favour large dipoles more than r²SCAN's do, so it probably exaggerates differences between layers. The slab's free faces can set its gap. The melt's height is fixed by an assumed volume for each oxide, which the added thickness mostly repeats.", "note": "This is one small glass. Its step scatters from glass to glass by 0.6 to 1.2 V, depending on the layer, so only the mean of many is a prediction. A state's shares are as our DFT code divides it among the atoms, and another division would give other shares.", "caution": "Some of these results are doubtful; see the notes after them.", "zero_of_the_shifts": "The blank only adds HfO₂ to HfO₂, which should shift nothing, yet its vacuum step lies 0.26 ± 0.05 V from that of the stack with no layer, for an unknown cause. So the zero of these shifts is unsure by about that much, and those from the blank were mostly more negative than the measured ones.", "threshold_shift_of_all_cells_V": {"mean": -0.45, "standard_error": 0.07, "cells": 126, "mean_from_the_stack_with_no_layer": -0.193}, "r2SCAN": {"vacuum_step_hafnia_less_silica_eV": -1.506, "slab_gap_eV": 4.254, "highest_filled_state_shares": {"O": 0.95, "Si": 0.0, "Hf": 0.01, "Tb": 0.03, "Y": 0.0}, "lowest_empty_state_shares": {"O": 0.39, "Si": 0.0, "Hf": 0.61, "Tb": 0.0, "Y": 0.0}, "threshold_shift_V": -0.111, "largest_force_left_eV_per_angstrom": 0.073, "dopants": {"Tb": {"effective_coordination_number": 5.3, "oxygen_bond_angstrom": 2.276, "share_of_its_oxygens_on_Si": 0.5, "share_of_its_oxygens_on_Hf": 0.46}, "Y": {"effective_coordination_number": 5.04, "oxygen_bond_angstrom": 2.279, "share_of_its_oxygens_on_Si": 0.36, "share_of_its_oxygens_on_Hf": 0.55}}, "Si_O_Si_bridges": 43, "oxygens_on_one_Si": 10, "O_O_bonds": 0}, "structure_from_the_learned_potentials": {"cell_angstrom": [10.5, 10.5, 29.0], "elements": "O O O O Si O Si O O O O O Si O O Si Si Si O Si Si O O O Si O Si O O Si O O O Si O O O O O Si Si O O Si O O O O O Si Si O O O O O O Si Si O Si O O O Si Si O O Si O O Si O O Hf Hf O O O O O O O O O Hf Hf O Hf O Hf Hf Hf Hf O O Hf O Hf O O O O O O O O Hf Hf O Hf Hf Hf O O O Hf O O O O O O Hf O Hf O O O O O O Hf Hf O O O Hf O O O O Hf Hf O O O Tb O O O Tb Y Tb O O O O O Tb O Tb Tb Y", "tags": "10110000110111101011100100001110110111110001000101110100000011100101001011211212112221121211122221221211121222221122222121121111121221211112221211111111111111111111", "positions_angstrom": [[4.253, 8.052, 10.068], [8.443, 6.073, 7.689], [6.207, 7.234, 11.627], [5.298, 9.894, 11.582], [9.724, 2.888, 8.17], [2.887, 0.908, 7.875], [4.263, 3.494, 6.843], [10.034, 6.24, 5.679], [0.702, 8.864, 10.084], [2.684, 1.471, 13.33], [4.219, 4.968, 6.176], [9.907, 6.59, 10.086], [3.709, 1.692, 9.033], [4.182, 5.492, 10.514], [8.082, 5.883, 12.894], [7.697, 0.242, 5.7], [0.223, 7.827, 13.752], [8.454, 5.959, 6.056], [6.51, 1.664, 11.23], [0.707, 7.323, 10.682], [4.387, 4.867, 11.977], [3.634, 6.554, 8.038], [2.22, 6.694, 5.873], [9.454, 0.602, 11.866], [1.938, 1.7, 6.788], [7.77, 4.581, 5.466], [6.352, 8.117, 5.96], [4.83, 7.526, 5.815], [7.713, 5.437, 10.17], [5.97, 0.391, 10.483], [9.01, 3.21, 11.961], [3.028, 2.708, 6.087], [8.92, 8.75, 8.728], [9.003, 5.62, 9.164], [8.655, 2.882, 6.983], [9.511, 1.987, 9.562], [3.875, 8.111, 12.696], [3.454, 3.501, 12.102], [2.964, 1.59, 10.466], [9.832, 2.047, 11.178], [7.491, 9.409, 8.343], [9.236, 10.458, 5.256], [0.541, 7.594, 7.774], [2.456, 2.165, 11.881], [6.641, 9.567, 5.228], [3.904, 3.24, 8.435], [10.012, 4.357, 8.805], [6.997, 9.876, 9.768], [6.643, 8.289, 7.542], [3.522, 6.688, 9.634], [7.071, 5.835, 11.633], [4.034, 5.49, 13.438], [7.672, 0.173, 7.334], [7.67, 0.278, 13.814], [0.144, 10.117, 7.541], [0.609, 8.67, 5.373], [5.844, 3.1, 6.672], [0.024, 8.908, 8.622], [0.727, 7.261, 6.174], [7.322, 1.73, 5.148], [9.214, 10.454, 13.383], [0.673, 7.213, 12.286], [1.991, 6.581, 10.104], [1.306, 0.767, 5.616], [0.179, 10.134, 5.911], [4.938, 8.317, 11.536], [0.671, 2.4, 7.589], [6.015, 4.561, 11.999], [3.73, 6.478, 6.44], [7.495, 7.1, 5.414], [5.071, 0.881, 9.214], [7.357, 3.101, 6.054], [0.395, 4.244, 17.937], [2.803, 3.303, 18.672], [7.433, 7.142, 23.424], [1.128, 3.832, 19.76], [1.301, 3.844, 14.689], [8.581, 1.892, 23.852], [8.447, 3.437, 14.683], [8.907, 3.644, 22.039], [7.6, 6.83, 18.719], [10.234, 8.876, 20.245], [3.33, 5.389, 23.849], [0.933, 3.64, 21.846], [0.894, 8.892, 23.804], [1.004, 10.492, 19.595], [9.155, 1.467, 17.498], [8.582, 8.89, 23.852], [7.063, 3.458, 16.183], [6.181, 3.644, 21.839], [3.733, 9.121, 18.131], [4.21, 1.905, 18.153], [0.905, 7.11, 19.72], [7.433, 3.642, 23.425], [3.336, 8.896, 23.848], [6.14, 8.894, 23.793], [4.772, 8.894, 22.319], [2.298, 5.645, 19.452], [10.024, 8.893, 22.33], [3.336, 1.893, 23.848], [5.012, 1.688, 20.03], [3.652, 3.642, 22.031], [8.359, 3.258, 17.867], [10.176, 7.245, 18.167], [5.31, 3.585, 17.637], [3.657, 7.143, 22.039], [4.584, 7.178, 18.105], [4.772, 1.894, 22.318], [7.436, 0.141, 23.425], [0.892, 1.894, 23.807], [10.024, 1.893, 22.331], [2.186, 3.641, 23.429], [6.325, 0.095, 19.764], [10.304, 10.198, 18.05], [8.905, 7.146, 22.034], [6.136, 5.393, 23.796], [2.186, 7.142, 23.43], [6.183, 7.141, 21.837], [0.935, 7.145, 21.845], [5.04, 5.481, 20.102], [3.656, 0.145, 22.032], [10.234, 5.337, 20.204], [7.577, 1.402, 16.317], [2.19, 0.142, 23.43], [2.753, 0.464, 18.659], [6.0, 7.235, 19.734], [10.337, 0.536, 14.343], [0.284, 1.926, 19.922], [3.17, 2.047, 16.236], [0.888, 5.397, 23.797], [7.362, 8.856, 19.994], [8.578, 5.395, 23.848], [4.77, 5.392, 22.321], [3.991, 5.152, 18.306], [6.14, 1.895, 23.792], [2.122, 8.619, 19.232], [0.485, 1.779, 16.632], [1.596, 3.435, 16.585], [8.049, 0.459, 18.877], [8.909, 0.142, 22.039], [0.934, 0.141, 21.85], [6.184, 0.142, 21.839], [8.772, 8.754, 18.51], [10.02, 5.396, 22.324], [0.881, 2.496, 11.606], [10.102, 6.572, 14.585], [5.88, 8.083, 14.909], [7.168, 2.455, 13.038], [1.476, 8.564, 14.441], [3.4, 9.267, 16.197], [4.862, 9.01, 20.07], [8.956, 5.341, 18.087], [1.763, 0.297, 15.145], [7.824, 7.086, 14.89], [7.602, 5.421, 16.279], [5.731, 2.943, 14.698], [5.324, 0.064, 17.848], [3.18, 4.956, 16.43], [9.383, 8.788, 13.47], [9.925, 4.482, 13.607], [8.017, 8.841, 16.625], [3.65, 3.478, 14.469], [3.741, 7.511, 14.647], [6.506, 10.057, 15.699]]}, "structure_after_r2SCAN": {"cell_angstrom": [10.5, 10.5, 29.0], "elements": "O O O O Si O Si O O O O O Si O O Si Si Si O Si Si O O O Si O Si O O Si O O O Si O O O O O Si Si O O Si O O O O O Si Si O O O O O O Si Si O Si O O O Si Si O O Si O O Si O O Hf Hf O O O O O O O O O Hf Hf O Hf O Hf Hf Hf Hf O O Hf O Hf O O O O O O O O Hf Hf O Hf Hf Hf O O O Hf O O O O O O Hf O Hf O O O O O O Hf Hf O O O Hf O O O O Hf Hf O O O Tb O O O Tb Y Tb O O O O O Tb O Tb Tb Y", "tags": "10110000110111101011100100001110110111110001000101110100000011100101001011211212112221121211122221221211121222221122222121121111121221211112221211111111111111111111", "positions_angstrom": [[4.241, 8.231, 9.951], [8.443, 6.073, 7.689], [6.127, 7.437, 11.629], [5.261, 10.07, 11.533], [9.724, 2.888, 8.17], [2.887, 0.908, 7.875], [4.263, 3.494, 6.843], [10.034, 6.24, 5.679], [0.673, 8.859, 10.105], [2.655, 1.739, 13.229], [4.219, 4.968, 6.176], [9.978, 6.524, 10.112], [3.762, 1.68, 8.987], [4.354, 5.65, 10.34], [8.148, 6.231, 12.604], [7.697, 0.242, 5.7], [0.111, 8.007, 13.766], [8.454, 5.959, 6.056], [6.572, 1.798, 11.017], [0.714, 7.34, 10.738], [4.464, 5.027, 11.796], [3.634, 6.554, 8.038], [2.22, 6.694, 5.873], [9.578, 0.781, 11.785], [1.938, 1.7, 6.788], [7.77, 4.581, 5.466], [6.352, 8.117, 5.96], [4.83, 7.526, 5.815], [7.652, 5.618, 10.028], [6.009, 0.47, 10.393], [9.115, 3.412, 11.742], [3.028, 2.708, 6.087], [8.921, 8.731, 8.726], [9.029, 5.645, 9.137], [8.655, 2.882, 6.983], [9.49, 1.966, 9.496], [3.665, 8.268, 12.51], [3.538, 3.652, 11.852], [3.097, 1.542, 10.453], [9.926, 2.193, 11.051], [7.491, 9.409, 8.343], [9.236, 10.458, 5.256], [0.541, 7.594, 7.774], [2.518, 2.315, 11.73], [6.641, 9.567, 5.228], [3.904, 3.24, 8.435], [10.012, 4.357, 8.805], [7.016, 9.867, 9.783], [6.643, 8.289, 7.542], [3.541, 6.828, 9.597], [7.042, 6.065, 11.463], [4.095, 5.694, 13.211], [7.672, 0.173, 7.334], [7.661, 0.511, 13.556], [0.144, 10.117, 7.541], [0.609, 8.67, 5.373], [5.844, 3.1, 6.672], [0.024, 8.908, 8.622], [0.727, 7.261, 6.174], [7.322, 1.73, 5.148], [9.219, 10.656, 13.261], [0.542, 7.189, 12.359], [2.068, 6.659, 10.236], [1.306, 0.767, 5.616], [0.179, 10.134, 5.911], [4.824, 8.514, 11.463], [0.671, 2.4, 7.589], [6.097, 4.734, 11.888], [3.73, 6.478, 6.44], [7.495, 7.1, 5.414], [5.133, 0.871, 9.076], [7.357, 3.101, 6.054], [0.376, 4.865, 17.439], [2.766, 3.844, 18.28], [7.451, 7.664, 22.946], [1.036, 4.395, 19.28], [1.336, 4.327, 14.283], [8.598, 2.415, 23.374], [8.43, 3.917, 14.386], [8.925, 4.166, 21.561], [7.739, 7.254, 18.243], [10.206, 9.401, 19.764], [3.348, 5.911, 23.371], [0.951, 4.162, 21.368], [0.912, 9.414, 23.326], [0.971, 11.004, 19.151], [9.182, 2.124, 17.196], [8.6, 9.413, 23.374], [6.973, 3.915, 15.844], [6.199, 4.167, 21.361], [3.741, 9.608, 17.835], [4.158, 2.415, 17.802], [0.873, 7.621, 19.253], [7.451, 4.165, 22.947], [3.354, 9.418, 23.37], [6.158, 9.416, 23.315], [4.79, 9.417, 21.841], [2.288, 6.191, 18.984], [10.042, 9.415, 21.852], [3.353, 2.415, 23.37], [5.029, 2.202, 19.62], [3.67, 4.165, 21.553], [8.368, 3.963, 17.371], [10.268, 7.864, 17.629], [5.243, 4.061, 17.198], [3.674, 7.665, 21.561], [4.63, 7.685, 17.67], [4.79, 2.417, 21.84], [7.454, 0.663, 22.947], [0.909, 2.416, 23.329], [10.042, 2.416, 21.853], [2.204, 4.163, 22.951], [6.364, 0.616, 19.316], [10.345, 10.734, 17.537], [8.923, 7.668, 21.556], [6.153, 5.916, 23.318], [2.204, 7.665, 22.951], [6.2, 7.663, 21.359], [0.952, 7.668, 21.367], [5.077, 5.987, 19.641], [3.673, 0.667, 21.554], [10.257, 5.907, 19.756], [7.627, 1.878, 16.033], [2.208, 0.664, 22.952], [2.725, 0.978, 18.274], [6.118, 7.695, 19.229], [10.244, 0.725, 14.312], [0.196, 2.462, 19.4], [3.101, 2.49, 15.954], [0.906, 5.919, 23.319], [7.378, 9.355, 19.434], [8.596, 5.917, 23.37], [4.787, 5.914, 21.843], [3.982, 5.679, 17.915], [6.158, 2.418, 23.314], [2.127, 9.156, 18.905], [0.472, 2.378, 16.272], [1.609, 3.998, 16.18], [8.123, 1.028, 18.541], [8.926, 0.665, 21.561], [0.952, 0.664, 21.371], [6.201, 0.664, 21.361], [8.814, 9.29, 17.988], [10.038, 5.918, 21.846], [0.982, 2.661, 11.328], [9.859, 6.867, 14.683], [5.636, 8.653, 14.618], [7.248, 2.687, 12.801], [1.377, 8.74, 14.382], [3.274, 9.709, 15.94], [4.926, 9.496, 19.641], [9.051, 6.086, 16.975], [1.674, 0.665, 15.126], [7.5, 7.618, 14.329], [7.185, 5.932, 15.68], [5.741, 2.994, 14.429], [5.304, 0.593, 17.455], [3.168, 5.562, 16.026], [9.344, 8.988, 13.293], [9.93, 4.895, 13.248], [7.925, 9.275, 16.184], [3.704, 3.693, 14.183], [3.591, 7.782, 14.554], [6.402, 10.6, 15.374]]}, "notes_on_the_results": {"known_limit": "Where our DFT code holds a lanthanide's 4f shell in the core, it uses pslibrary's PAW files with an added f projector. That projector was set by agreement with VASP, so a repeat in VASP isn't wholly independent. "}, "run_times": ["melt and quench of 2 cells with the learned potential PET-MAD, 64 runs (164 atoms): 2,499 to 4,549 s each on 4 vCPUs (AMD EPYC, Intel Xeon).", "r²SCAN relaxation in our DFT code, 127 runs (164 atoms): 147 to 1,082 s each on 16 vCPUs (AMD EPYC, Intel Xeon).", "HSE06 single point in our DFT code, 4 runs (164 atoms): 562 to 1,181 s each on 16 vCPUs (AMD EPYC, Intel Xeon)."]}